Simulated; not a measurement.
{"formula": "BaHfN2", "space_group": "P4/nmm", "property": "surface energy and band edges", "of": {"face": "(0 0 1)", "termination": "Ba, with N at 0.23 Å beneath it as cut"}, "method": {"name": "r²SCAN on a slab, with HSE06 for the band edges that are marked so", "program": "dft", "known_error": "In our tests on ten faces, ionisation energies were on average 0.4 eV off in HSE06 and 0.8 in r²SCAN, and up to 1.1 and 1.7 too low (MgO), and seven faces' affinities 0.3 and 0.4 eV off on average, and up to 0.9 and 1.2; the surface energy is untested."}, "notes": ["The band edges are the crystal's own, and leave out the face's states in the gap.", "The cut breaks 11.7 Ba–N (2.77 Å) bonds per nm², for the two new faces together.", "The slab is bare and stoichiometric. A learned potential (PET-OMat) chose its cut and starting positions, from which r²SCAN relaxed it, with its middle held. A reconstruction may have been missed.", "The values leave out spin–orbit coupling.", "The remaining notes are on the crystal's structure and ground state.", "The gap in r²SCAN is typically 20 to 30% too narrow, by our tests."], "caution": "Some of these results are doubtful; see the notes after them.", "structure": {"origin_choice": 2, "cell": {"a": 4.132, "c": 8.394}, "sites": [["Ba", "2c", 0.25, 0.25, 0.3486], ["Hf", "2c", 0.25, 0.25, 0.9145], ["N", "2a", 0.75, 0.25, 0], ["N", "2c", 0.25, 0.25, 0.679]], "relaxed_in": "r²SCAN", "starting_structure": "a calculated one from the Materials Project", "slab": {"atoms": 24, "thickness_A": 25.2, "surface_cell": {"a": 4.13, "b": 4.13, "gamma": 90.0}}}, "values": {"surface_energy_J_per_m2": 0.57, "ionisation_energy_eV": 2.03, "electron_affinity_eV": 0.36, "ionisation_energy_hse06_eV": 2.41, "electron_affinity_hse06_eV": 0.12, "gap_at_face_eV": 1.3, "empty_surface_states_below_conduction_bottom_eV": 0.37, "tensile_surface_stress_averaged_over_directions_N_per_m": 2.3, "outer_atoms_move_out_from_slab_middle_A": {"Ba": 0.05}}, "ground_state": {"method": "r²SCAN", "program": "dft", "energy_above_hull_meV_per_atom": 0, "magnetic_order": "none"}, "notes_on_the_results": {"notes": ["The lowest of the face's empty states lies only 0.73 eV under the vacuum level, and so may reach well outside the face."]}, "run_times": {"this_property": ["The learned potential PET-OMat, first guess at the structure, which DFT may not use (8 atoms): 11 s on 4 vCPUs (Intel Xeon).", "The learned potential PET-OMat, screening and relaxations of candidate slabs, 3 runs (at most 128 atoms): from 26 s (1 face) to 2.2 min (13 faces) on 16 vCPUs (AMD EPYC), summing to 3.5 min.", "r²SCAN relaxation in a fixed cell (16 atoms, 16 k-points, cell with vacuum, 4 steps): 11 s on 4 vCPUs (Intel Xeon 6975P-C).", "r²SCAN relaxation in a fixed cell, 5 runs (cell with vacuum): from 10 s (24 atoms, 16 k-points, 2 steps) to 34 s (40 atoms, 8 k-points, 8 steps) on 16 vCPUs (AMD EPYC), summing to 1.9 min.", "r²SCAN single point, 10 runs: from 8 s (8 atoms, 75 k-points) to 39 s (24 atoms, 15 k-points, cell with vacuum) on 4 vCPUs, summing to 3.4 min.", "r²SCAN single point, 2 runs (40 atoms, 15 k-points, cell with vacuum): 17 to 21 s each on 16 vCPUs (AMD EPYC).", "r²SCAN single point with band energies, 3 runs (cell with vacuum): from 19 s (24 atoms, 25 k-points, bands at 23 k-points) to 36 s (40 atoms, 15 k-points, bands at 21 k-points) on 16 vCPUs (AMD EPYC), summing to 89 s.", "r²SCAN single point with band energies, 2 runs (8 atoms, bands at 1 k-point): 8 s (75 k-points) and 9 s (64 k-points) on 4 vCPUs (AMD EPYC).", "HSE06 single point with band energies (8 atoms, 64 k-points, bands at 1 k-point): 13 s on 16 vCPUs (AMD EPYC).", "HSE06 single point, 3 runs (cell with vacuum): from 39 s (16 atoms, 9 k-points) to 4.1 min (24 atoms, 6 k-points) on 16 vCPUs (AMD EPYC), summing to 8.0 min.", "Together these used 4.4 vCPU-hours.", "These runs were for 3 cuts of its faces together."]}}